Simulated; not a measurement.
{"formula": "Ca3ScAl8", "space_group": "P3m1", "property": "plasma frequency and Fermi velocity", "method": {"name": "r²SCAN", "program": "The DFT code and BoltzTraP2 26.3.1", "known_error": "In our tests on 28 metals, its plasma frequencies missed the measured ones by 13% in the median and were mostly too high, most of all in the magnets Fe and FeSn, at 1.7 and 2.6 times the measured."}, "notes": ["BoltzTraP2 interpolated the bands from 1939 irreducible k-points. The sums over the Fermi surface are at 300 K, without spin–orbit coupling. The plasma frequency is Drude's, unscreened. All electrons are taken to have one mean free path λ, which isn't calculated. Correlations that make electrons heavier are left out."], "caution": "The crystal's structure or ground state is in some doubt; see the notes after the results.", "values": {"plasma_frequency_eV": 4.18, "rms_fermi_velocity_1e5_m_per_s": 5.26, "resistivity_times_mean_free_path_1e-16_ohm_m2": 16.0, "lowest_plasma_frequency_eV": 4.09, "highest_plasma_frequency_eV": 4.37, "resistivity_times_mean_free_path_along_best_axis_1e-16_ohm_m2": 14.6, "resistivity_times_mean_free_path_along_worst_axis_1e-16_ohm_m2": 16.9}, "structure": {"cell": {"a": 5.552, "c": 9.149}, "sites": [["Ca", "1a", 0, 0, 0], ["Ca", "1a", 0, 0, 0.3681], ["Ca", "1b", "1/3", "2/3", 0.5027], ["Sc", "1b", "1/3", "2/3", 0.8662], ["Al", "1c", "2/3", "1/3", 0.4368], ["Al", "1c", "2/3", "1/3", 0.9351], ["Al", "3d", 0.4965, 0.5035, 0.1788], ["Al", "3d", 0.8356, 0.1644, 0.6921]], "relaxed_in": "r²SCAN", "starting_structure": "a calculated one from the Alexandria database"}, "ground_state": {"method": "r²SCAN", "program": "dft", "energy_above_hull_meV_per_atom": 42, "magnetic_order": "none"}, "notes_on_the_results": {"notes": ["The plasma frequency is 4.09 eV in the ab plane and 4.37 along c, with a root mean square of 4.18. On their own k-mesh, these sums have 0.49 states per eV and atom at the Fermi level.", "The resistivity times λ is 16.9 × 10⁻¹⁶ Ω m² in the ab plane and 14.6 along c, with a harmonic mean of 16.0.", "The remaining notes are on the crystal's structure and ground state.", "Another structure of this formula, one from Alexandria in space group R3m, lies 15 meV per atom below the crystal."]}, "run_times": {"this_property": ["r²SCAN single point with band energies, 9 runs (12 atoms, 240 k-points): from 6 s (bands at 44 k-points) to 37 s (bands at 1,939 k-points) on 16 vCPUs (AMD EPYC), summing to 2.8 min.", "BoltzTraP2, band interpolation and Boltzmann transport, 5 runs (12 atoms, 7 bands): from 4 s (44 irreducible k-points) to 22 s (1,939 irreducible k-points) on 4 vCPUs (AMD EPYC), summing to 44 s.", "Together these used 47 vCPU-minutes."]}}